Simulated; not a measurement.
{"formula": "CsIn2TiCl6", "space_group": "C2/m", "property": "relaxed structure and formation energy", "method": {"name": "r²SCAN+U+rVV10 (U = 1.4 eV on Ti)", "program": "dft", "known_error": "On oxides and halides with a U in our tests, it missed measured formation enthalpies by 0.03 eV per atom and volumes by 2% on average. Its competing phases and elements may have used any of our builds. Put on one zero, their energies agreed within 0.13 meV per atom in nine of ten, but about one magnetic run in fifty ended in another state."}, "notes": ["A learned potential took the relaxation's first steps, and DFT finished it. No distortion of lower symmetry was looked for, except any that an order of spins or orbitals brings, so the crystal may be unstable against one.", "The hull is built from a list of measured and predicted phases of these elements, in the same method. Most of those were relaxed by a learned potential and then loosely by DFT, which in a few left the potential's cell as it was.", "The energies of the metals with a U, and of O₂, F₂ and Cl₂, each have a shift that is fitted to measured formation enthalpies.", "A label such as Cl1 counts that element's sites, in the structure's order.", "The formation energy is relative to bcc Cs, fcc In, Ti's fitted energy and Cl₂'s fitted energy.", "Our list of phases has no other structure of this formula, so none was compared.", "Its gap is called direct or indirect in the zone of the magnetic cell, which is twice as large as the crystal's primitive cell and folds its bands.", "In our tests on five chlorides and bromides, the gap in r²SCAN with a U was up to 1.5 eV too narrow.", "r²SCAN+U+rVV10 can choose the wrong magnetic order, or give one to a crystal that really has none.", "A U can give moments to a compound with one d electron that really has none, as it does the metal SrVO₃, and VO₂, whose ions really pair.", "With a U, an order of the d orbitals can distort a crystal far more than it really does."], "caution": "Some of these results are doubtful; see the notes after them.", "values": {"formation_energy_eV_per_atom": -1.605, "energy_above_hull_meV_per_atom": 45, "band_gap_eV": 1.74, "gap_is_direct": false, "least_direct_gap_eV": 1.8, "density_g_per_cm3": 3.29, "volume_Å3_per_atom": 31.49, "magnetic_order": "antiferromagnetic", "kind_of_order_is_decided_in_this_method": true, "net_moment_μB_per_formula_unit": 0.0, "dimensions_of_bonding": 3, "is_polar": false, "nearest_neighbours_Å": {"Ti–Cl": 2.39, "In–Cl": 2.93, "Cs–Cl": 3.38}, "neighbours": {"Cs": "6 Cl (4 at 3.38 and 2 at 3.55 Å)", "In": "4 Cl (2 at 2.93 and 2 at 3.07 Å) [InCl₄, all to one side, with angles of 68, 71, 75 and 111°; 2 more Cl at 3.64 Å]", "Ti": "6 Cl (2 at 2.39 and 4 at 2.46 Å) [TiCl₆ octahedron]", "Cl1": "1 Ti at 2.39 Å and 1 Cs at 3.55 Å", "Cl2": "1 Ti at 2.46 Å, 2 In at 2.93 and 3.07 Å and 1 Cs at 3.38 Å"}, "lowest_mixture_of_other_formulas": [{"formula": "In7Cl9", "space_group": "Pa-3", "share_of_atoms": 0.356, "formation_energy_eV_per_atom": -1.074, "structure_is_from": "the Materials Project"}, {"formula": "Cs3Ti2Cl9", "space_group": "Cmc2_1", "share_of_atoms": 0.35, "formation_energy_eV_per_atom": -2.166, "structure_is_from": "the Materials Project"}, {"formula": "CsTi2Cl7", "space_group": "P2/c", "share_of_atoms": 0.25, "formation_energy_eV_per_atom": -2.041, "structure_is_from": "the Materials Project"}, {"formula": "In", "share_of_atoms": 0.044}], "energy_above_that_mixture_meV_per_atom": 45}, "structure": {"cell": {"a": 11.811, "b": 7.018, "c": 8.238, "beta": 112.71}, "sites": [["Cs", "2a", 0, 0, 0], ["In", "4i", 0.2101, 0, 0.679], ["Ti", "2d", 0, 0.5, 0.5], ["Cl", "4i", 0.323, 0, 0.2315], ["Cl", "8j", 0.0929, 0.2541, 0.3779]], "relaxed_in": "r²SCAN+U+rVV10 (U = 1.4 eV on Ti)", "before_relaxation": {"source": "a calculated one from the Alexandria database", "space_group": "R3", "cell": {"a": 7.741, "c": 19.945}, "sites": [["Cs", "3a", 0, 0, 0], ["In", "3a", 0, 0, 0.2017], ["In", "3a", 0, 0, 0.7146], ["Ti", "3a", 0, 0, 0.5133], ["Cl", "9b", 0.0783, 0.3965, 0.1137], ["Cl", "9b", 0.0877, 0.6789, 0.2571]]}}, "notes_on_the_results": {"notes": ["The lowest orders that were compared lie within 1 meV per magnetic atom of each other, so in this method the crystal would order only below about 10 K, if at all, unless other pairs of spins couple more strongly.", "The crystal's relaxation began in space group R3 with 10 atoms in the primitive cell, and didn't keep that symmetry, though it ended within 0.03 Å of some that it had lacked.", "Through its 4 Cl, In shares edges with 2 In and 1 Ti, and corners with 2 Ti. Through its 6 Cl, Ti shares edges with 2 In, and corners with 4 In. That count leaves out Cs.", "Occupations of the d shells' natural orbitals, out of 1 for each spin, with U = 1.4 eV on Ti: Ti, majority 0.99, 0.28, 0.21, 0.11 × 2 and minority 0.24, 0.20, 0.09 × 2, 0.06.", "The electrons with a U may settle in several states, and this is the lowest that a search found in this cell. The orbitals with a U have less symmetry than the starting structure, and the atoms were free to follow."]}, "run_times": {"relaxation_and_ground_state": ["The learned potential PET-MAD, first guess at the structure, which DFT may not use (10 atoms): 20 s on 4 vCPUs (Intel Xeon).", "r²SCAN+U+rVV10 single point (10 atoms, 3×3×3 k-mesh, spin-polarised): 2.1 min on 4 vCPUs (Intel Xeon).", "r²SCAN+U+rVV10 search for the lowest filling of the orbitals, 3 runs (spin-polarised, light settings): from 2.8 min (10 atoms, 12 k-points) to 9.7 min (10 atoms, 2×2×2 k-mesh) on 4 vCPUs (Intel Xeon), summing to 18 min.", "r²SCAN+U+rVV10 single point, 8 runs (10 atoms): from 19 s (3×3×3 k-mesh, light settings) to 76 s (3×3×3 k-mesh, spin-polarised) on 4 vCPUs (Intel Xeon), summing to 5.3 min.", "r²SCAN+U+rVV10 single point, 14 runs (spin-polarised): from 9 s (20 atoms, 12 k-points, light settings) to 31 s (20 atoms, 32 k-points, light settings) on 16 vCPUs (Intel Xeon), summing to 4.0 min.", "r²SCAN+U+rVV10 relaxation, 8 runs (spin-polarised): from 58 s (10 atoms, 144 k-points, 2 steps) to 2.5 min (10 atoms, 36 k-points, 20 steps) on 16 vCPUs (Intel Xeon), summing to 11 min.", "r²SCAN+U+rVV10 single point with band energies, 2 runs (20 atoms, 72 k-points, spin-polarised): 1.8 min (bands at 30 k-points) and 1.9 min (bands at 95 k-points) on 16 vCPUs (Intel Xeon).", "Together these used 6.8 vCPU-hours."]}}